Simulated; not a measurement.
{"formula": "Gd2O3", "space_group": "Ia-3", "property": "relaxed structure and ground state", "method": {"name": "HSEsol", "program": "dft", "in_general": "The crystal is relaxed with density functional theory in a plane-wave PAW code, using HSEsol, a hybrid of PBEsol with a quarter of exact exchange at short range, with spin. DFT starts from a learned potential's guess (PET-MAD or PET-OMat) where that lies near the starting structure, and from the starting structure too where the guess goes far. A few collinear magnetic orders are tried wherever a moment survives, and the relaxation keeps the starting symmetry unless such an order lowers it. All this is at 0 K, for perfectly ordered crystals, without zero-point energy, spin–orbit coupling, a Hubbard U or long-range dispersion forces. Here r²SCAN relaxes each crystal first and searches its magnetic orders. HSEsol then relaxes it again on a coarser k-mesh, and its energy is corrected to the usual mesh by the change that r²SCAN shows between the two. In HSE06, where we tested it, that leaves an error of about 2 meV per atom in an insulator, and up to 20 in a metal. Where both functionals give a crystal no moments and a gap of over 0.15 eV, and r²SCAN shows that the coarser mesh displaces its structure, that is corrected in the same way.", "caveats": ["HSEsol keeps HSE06's screening length, which HSE06's authors chose partly by its agreement with 13 solids' measured band gaps, and this crystal may have been among them."]}, "structure": {"cell": {"a": 10.716}, "sites": [["Gd", "8a", 0, 0, 0], ["Gd", "24d", 0.2817, 0, 0.25], ["O", "48e", 0.0995, 0.1405, 0.6293]], "relaxed_in": "HSEsol", "starting_structure": "a measured one from the Crystallography Open Database", "before_relaxation": {"space_group": "Ia-3", "cell": {"a": 10.811}, "sites": [["Gd", "8a", 0, 0, 0], ["Gd", "24d", 0.2793, 0, 0.25], ["O", "48e", 0.0986, 0.139, 0.624]]}}, "values": {"volume_Å3_per_atom": 15.38, "density_g_per_cm3": 7.83, "formation_energy_eV_per_atom": -3.645, "band_gap_eV": 5.09, "least_direct_gap_eV": 5.13, "magnetic_order": "ferrimagnetic", "net_spin_moment_μB_per_formula_unit": 0.0, "largest_atomic_spin_moment_μB": 6.87}, "measured": ["Measured at 293 K: a = 10.811 Å (Delacotte et al., Chemistry of Materials, 2022; COD 4004084). The relaxed volume is 2.6% smaller. In the measured cell, the relaxed fractional coordinates put every atom within 0.06 Å of its measured place."], "notes_on_the_results": {"notes": ["Relaxed Gd₂O₃: space group Ia-3, 40 atoms in the primitive cell, 15.38 Å³ per atom, 7.83 g/cm³", "Neighbours: Gd1 has 6 O at 2.31 Å [GdO₆ octahedron, angles 79 to 101°]. Gd2 has 6 O (4 at 2.28 and 2 at 2.36 Å). O has 4 Gd (2 at 2.28, 1 at 2.31 and 1 at 2.36 Å). The shortest Gd–Gd distance is 3.56 Å.", "Formation energy: −3.645 eV per atom, from ferromagnetic hcp Gd (space group P6_3/mmc) and O₂ molecules.", "Magnetism: undecided, since the lowest states are too close to rank with confidence. One has a net moment of 3.5 μB per formula unit, and the results here are for another, which is ferrimagnetic, with no net moment. That doubt is from r²SCAN's search. Its opposed Gd moments are equal, as in an antiferromagnet, and it counts as ferrimagnetic only because no symmetry relates their sites. Spins are opposed in 2/3 of the Gd1–Gd2 pairs at 3.56 Å and in 2/3 of the Gd2–Gd2 pairs at 3.57 Å. The moments within atomic spheres, whose radii are about 0.4 of each atom's shortest bond and so grow with it, are Gd1 6.87; Gd2 6.86 and −6.86 μB. r²SCAN searched the magnetic orders from 54 collinear starts, and its best with opposed spins was then relaxed in HSEsol, as were parallel spins. In HSEsol it lies 3.2 meV per Gd below them. In r²SCAN itself, the best order with opposed spins lies 5.0 meV per Gd below parallel spins.", "r²SCAN had relaxed the crystal to 15.75 Å³ per atom.", "Band gap (HSEsol): 5.09 eV, indirect, from H to Γ. Both edges belong to the spin of the positive moments. The least direct gap within one spin is 5.13 eV, at Γ. On this structure r²SCAN's gap is 3.93 eV, and its least direct gap within one spin is 3.99 eV."]}, "run_times": {"this_calculation": ["The learned potential PET-OMat, first guess at the structure, which DFT may not use (40 atoms): 10 s on 4 vCPUs (AMD EPYC).", "r²SCAN single point, 60 runs (spin-polarised): from 7 s to 2.6 min (both of those: 40 atoms, 3×3×3 k-mesh, light settings) on 16 vCPUs, summing to 23 min.", "r²SCAN single point, 3 runs (40 atoms, spin-polarised): from 20 s (16 k-points, light settings) to 76 s (2×2×2 k-mesh) on 4 vCPUs, summing to 2.3 min.", "r²SCAN relaxation (40 atoms, 3×3×3 k-mesh, spin-polarised, 5 steps): 13 s on 16 vCPUs (AMD EPYC).", "HSEsol single point, 4 runs (40 atoms, 2×2×2 k-mesh, spin-polarised): 2.5 to 5.1 min each on 32 vCPUs (AMD EPYC), summing to 14 min.", "PBEsol+U single point, 2 runs (40 atoms, 2×2×2 k-mesh, spin-polarised): 48 to 50 s each on 4 vCPUs (Intel Xeon).", "HSEsol relaxation, 2 runs (40 atoms, 2×2×2 k-mesh, spin-polarised): 7.1 min (5 steps) and 16 min (7 steps) on 32 vCPUs (AMD EPYC).", "r²SCAN single point with band energies, 2 runs (40 atoms, 72 k-points, spin-polarised): 34 s (bands at 8 k-points) and 61 s (bands at 38 k-points) on 16 vCPUs (AMD EPYC).", "HSEsol single point with band energies (40 atoms, 2×2×2 k-mesh, bands at 1 k-point, spin-polarised): 4.2 min on 32 vCPUs (AMD EPYC).", "Together these used 29 vCPU-hours."]}}